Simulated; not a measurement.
{"formula": "Sr2Au3Ge5", "space_group": "Ibam", "property": "plasma frequency and Fermi velocity", "method": {"name": "r²SCAN", "program": "The DFT code and BoltzTraP2 26.3.1", "known_error": "In our tests on 28 metals, its plasma frequencies missed the measured ones by 13% in the median and were mostly too high, most of all in the magnets Fe and FeSn, at 1.7 and 2.6 times the measured."}, "notes": ["BoltzTraP2 interpolated the bands from 12836 irreducible k-points. The sums over the Fermi surface are at 300 K, without spin–orbit coupling. The plasma frequency is Drude's, unscreened. All electrons are taken to have one mean free path λ, which isn't calculated. Correlations that make electrons heavier are left out."], "structure": {"cell": {"a": 10.604, "b": 12.72, "c": 6.413}, "sites": [["Sr", "8j", 0.2451, 0.3782, 0], ["Au", "4a", 0, 0, 0.25], ["Au", "8j", 0.127, 0.6318, 0], ["Ge", "4b", 0.5, 0, 0.25], ["Ge", "8g", 0, 0.2429, 0.25], ["Ge", "8j", 0.1339, 0.1227, 0]], "relaxed_in": "r²SCAN", "starting_structure": "a calculated one from the Alexandria database"}, "values": {"plasma_frequency_eV": 3.78, "rms_fermi_velocity_1e5_m_per_s": 6.22, "resistivity_times_mean_free_path_1e-16_ohm_m2": 23.5, "lowest_plasma_frequency_eV": 2.93, "highest_plasma_frequency_eV": 4.2, "resistivity_times_mean_free_path_along_best_axis_1e-16_ohm_m2": 19.0, "resistivity_times_mean_free_path_along_worst_axis_1e-16_ohm_m2": 42.9}, "ground_state": {"method": "r²SCAN", "program": "dft", "energy_above_hull_meV_per_atom": 29, "magnetic_order": "none"}, "notes_on_the_results": {"notes": ["The plasma frequency is 4.20 eV along b, 4.07 along c and 2.93 along a, with a root mean square of 3.78. On their own k-mesh, these sums have 0.30 states per eV and atom at the Fermi level.", "The resistivity times λ is 19.0 × 10⁻¹⁶ Ω m² along b, 19.4 along c and 42.9 along a, with a harmonic mean of 23.5."]}, "run_times": {"this_property": ["r²SCAN single point with band energies, 28 runs (20 atoms, 96 k-points): from 18 s (bands at 38 k-points) to 5.0 min (bands at 1,070 k-points) on 16 vCPUs, summing to 81 min.", "BoltzTraP2, band interpolation and Boltzmann transport, 5 runs (20 atoms, 6 bands): from 3 s (38 irreducible k-points) to 17 s (1,619 irreducible k-points) on 4 vCPUs (AMD EPYC), summing to 37 s.", "BoltzTraP2, band interpolation and Boltzmann transport, 2 runs (20 atoms, 6 bands): 84 s (4,508 irreducible k-points) and 9.6 min (12,836 irreducible k-points) on 32 vCPUs (AMD EPYC).", "Together these used 28 vCPU-hours."]}}